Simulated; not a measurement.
{"formula": "Ti5IrGa2", "space_group": "I4/mmm", "property": "magnetic ground state among collinear orders", "method": {"name": "r²SCAN", "program": "dft", "known_error": "On metals with no moment on V to Ni or in an f shell in our tests, it told rightly whether a magnet has a net moment or is an antiferromagnet in 4 of 7, gave moments to 7 of 18 that have no magnetic order, and made weak magnets' moments several times too large. Its competing phases and elements may have used any of our builds. Put on one zero, their energies agreed within 0.13 meV per atom in nine of ten, but about one magnetic run in fifty ended in another state."}, "notes": ["The moments are spins alone, and a site's is that within a sphere whose radius is about 0.4 of its atom's shortest bond.", "A label such as Ti1 counts that element's sites, in the structure's order.", "The values with spin–orbit coupling rest on a further run, with no atom moved and the spins started along c. All the others leave it out."], "caution": "Some of these results are doubtful; see the notes after them.", "values": {"magnetic_order": "antiferromagnetic", "kind_of_order_is_decided_in_this_method": false, "net_moment_μB_per_formula_unit": 0.0, "site_moments_μB": {"Ti1": [0.39, -0.39]}, "with_spin_orbit": {"sizes_of_spin_moments_μB": {"Ti": {"from": 0.01, "to": 0.37}}}, "without_it_on_the_same_k_points": {"sizes_of_spin_moments_μB": {"Ti": {"from": 0.01, "to": 0.37}}}, "list_of_orders": [{"order": "the ground state's order (spins opposed in half of the Ti1–Ti1 pairs at 4.54 Å)", "energy_meV_per_magnetic_atom": -5.3}, {"order": "no moments", "energy_meV_per_magnetic_atom": 0}]}, "structure": {"cell": {"a": 4.539, "c": 12.017}, "sites": [["Ti", "2a", 0, 0, 0], ["Ti", "8g", 0, 0.5, 0.1216], ["Ir", "2b", 0, 0, 0.5], ["Ga", "4e", 0, 0, 0.2456]], "relaxed_in": "r²SCAN", "starting_structure": "a calculated one from the Alexandria database"}, "ground_state": {"method": "r²SCAN", "program": "dft", "energy_above_hull_meV_per_atom": 74}, "notes_on_the_results": {"notes": ["By their coarse meshes of k-points, the list's energies can be several meV off.", "The magnetic order is undecided, since the lowest states are too close to rank with confidence. The values are for one of them. Spins are opposed in half of the Ti1–Ti1 pairs at 4.54 Å and in all at 6.42 Å. The spins form alternating (101) layers, 4.2 Å apart. Only some starts reach its moments, and DFT often gives such a metal moments that the real one lacks, so this one's may not be real.", "This is the lowest state found from seven collinear starts. The list's distances and energies, per magnetic atom, are from rougher runs with fewer k-points, on the structure relaxed from parallel spins. With the full k-points, and relaxed only where that promised a gain, this state lies 3.8 meV per magnetic atom below the state without moments. Relaxing this order promised next to no gain, so its structure is the one to which the parallel start relaxed. The atoms that count as magnetic here are 1/5 of the Ti."]}}